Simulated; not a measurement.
{"material": "AgZn on 3C-SiC(110)", "family": "contacts to silicon carbide", "design": {"semiconductor": "3C-SiC", "face": "(110)", "contact": "AgZn"}, "name": "AgZn on 3C-SiC(110)", "semiconductor": "3C-SiC", "semiconductor_face": "(110)", "contact": "AgZn", "contact_structure": "relaxed from COD 9008800", "contact_space_group": "Pm-3m", "spin": "none, so any magnetic order is left out", "terminating_element": null, "segregated_element": null, "method": "Periodic cells of alternating semiconductor and contact, each with two interfaces and its own orientation of the contact, which takes the strain. The learned potential PET-MAD chose each cell's endings and arrangement. Our DFT code then relaxed all but the semiconductor's middle in r²SCAN (PAW, 480 eV). A barrier joins r²SCAN's Fermi level to the bulk's HSE06 band edges through the electrostatic potential in that middle, with spin–orbit coupling in the valence edge. It and the interface energy are means of the cell's two interfaces. The interface energy is against the bulk semiconductor and the strained contact, whose strain energy is the learned potential's, at the chemical potentials given, which are in the middle of any range that is left free, and against the pure element for any added atoms. That with no reservoir has each cell at the potentials that favour it least, of those that the two crystals allow. A relaxation has settled once its forces are under 0.12 eV/Å and the next step promises under 0.03 eV, or once they are under 0.35 eV/Å and two steps have gained under 0.03 eV.", "check_against_measurements": {"summary": "This method failed its comparison with measurements on such contacts. Against 8 published barriers of cleanly laid or reacted contacts on bare 6H-SiC, it was 0.39 eV off (root mean square), and 0.18 eV too high on average. Seven more, on oxygen-covered 3C-SiC, were 0.71 eV too low. Over all 15, the difference between two contacts was 0.51 eV off, which is worse than the 0.41 eV of predicting none, and had the right sign in only 12 of 23 pairs that differ by 0.2 eV or more. Most compounds, and interface energies, are unchecked. The calculated gaps are 0.11 to 0.14 eV under the measured ones in Hara's thesis (Kyoto University). So these values are this method's, and aren't known to be a real contact's.", "properties": {}}, "notes": ["every interface is clean and at 0 K; the search lets the outer 3 to 4 Å of each crystal mix, which for a reactive metal can take up most or all of the contact, as that may be only 11 Å thick", "the search is short and can miss the lowest arrangement, and the barriers have no image lowering or band bending", "the k-mesh is shifted to leave out the zone's centre, so states at a band's very edge aren't sampled; a negative barrier means that the Fermi level lies in the band, and its size is rough", "VASP supplied the band edges' small steps from the k-mesh to the true extrema, and the spin–orbit shift"], "electron_barrier_eV": 0.84, "hole_barrier_eV": 1.38, "hse06_band_gap_eV": 2.22, "interface_energy_J_per_m2": 2.05, "interface_energy_with_no_reservoir_J_per_m2": 2.05, "values_are": "means over the cells", "cells_without_a_result": 0, "barrier_standard_error_eV": 0.19, "barrier_standard_error_is": "from the 0.27 eV by which such a contact's cells usually scatter", "chemical_potentials_against_the_elements_eV": {"Si": -0.36, "C": -0.36, "Ag": -0.03, "Zn": -0.03}, "cells": [{"contact_face": "(110)", "contact_strains_percent": [-2.0, -2.0], "area_angstrom2": 26.8, "formula": "C24Ag12Si24Zn12", "electron_barrier_eV": 0.86, "hole_barrier_eV": 1.36, "interface_energy_J_per_m2": 1.96, "k_mesh": [6, 6, 1], "largest_force_eV_per_angstrom": 0.036, "relaxation_settled": true, "thickest_mixed_layer_angstrom": 0.0, "contact_atoms": 24, "contact_atoms_over_3.6_angstrom_from_the_semiconductors": 16, "structure_from_the_learned_potential": {"lattice_angstrom": [[3.079, 4.354, 0.0], [-3.079, 4.354, 0.0], [-1.545, -0.023, 32.944]], "species": ["Zn", "Zn", "Ag", "Ag", "Ag", "Ag", "Zn", "Zn", "Si", "Si", "C", "C", "C", "C", "Si", "Si", "Si", "C", "Si", "C", "Si", "C", "Si", "C", "Si", "C", "Si", "C", "Si", "C", "Si", "C", "Si", "C", "Si", "C", "Si", "C", "Si", "C", "Si", "C", "Si", "C", "Si", "C", "Si", "C", "Si", "Si", "C", "C", "C", "C", "Si", "Si", "Zn", "Zn", "Ag", "Ag", "Ag", "Ag", "Zn", "Zn", "Zn", "Zn", "Ag", "Ag", "Zn", "Zn", "Ag", "Ag"], "cartesian_positions_angstrom": [[0.003, 1.849, -13.289], [0.003, 6.202, -13.288], [1.543, 4.01, -12.736], [-1.536, 4.01, -12.734], [1.54, 6.191, -10.973], [-1.539, 6.192, -10.973], [0.002, 8.577, -10.184], [0.002, 4.223, -10.184], [-1.54, 2.235, -8.427], [1.539, 2.236, -8.427], [-0.0, 3.252, -8.421], [0.0, 7.606, -8.421], [1.539, 5.434, -6.94], [-1.539, 5.434, -6.941], [0.0, 0.003, -6.935], [0.0, 4.356, -6.936], [-1.539, 6.533, -5.391], [-0.0, 7.622, -5.387], [-1.538, 2.181, -5.39], [0.001, 3.269, -5.388], [-3.079, 4.354, -3.848], [-1.539, 5.442, -3.848], [0.0, 4.354, -3.848], [1.539, 5.442, -3.848], [-1.539, 6.531, -2.309], [0.0, 7.619, -2.309], [-1.539, 2.177, -2.309], [0.0, 3.265, -2.309], [-3.079, 4.354, -0.77], [-1.539, 5.442, -0.77], [0.0, 4.354, -0.77], [1.539, 5.442, -0.77], [-1.539, 6.531, 0.77], [0.0, 7.619, 0.77], [-1.539, 2.177, 0.77], [0.0, 3.265, 0.77], [-3.079, 4.354, 2.309], [-1.539, 5.442, 2.309], [0.0, 4.354, 2.309], [1.539, 5.442, 2.309], [-1.539, 6.531, 3.848], [0.0, 7.619, 3.848], [-1.539, 2.177, 3.848], [0.0, 3.265, 3.848], [-3.078, 4.356, 5.391], [-1.539, 5.445, 5.387], [0.0, 4.357, 5.391], [1.54, 5.444, 5.387], [-1.539, 2.179, 6.936], [1.54, 2.178, 6.937], [-0.0, 7.61, 6.941], [0.0, 3.256, 6.941], [1.54, 5.425, 8.42], [-1.539, 5.425, 8.42], [0.001, 0.056, 8.429], [0.001, 4.41, 8.429], [1.543, 6.394, 10.184], [-1.536, 6.394, 10.184], [-0.001, 8.36, 10.97], [-0.001, 4.007, 10.97], [-0.002, 1.824, 12.732], [-0.002, 6.178, 12.734], [-1.54, 4.014, 13.283], [1.539, 4.014, 13.283], [1.539, 6.212, 15.036], [-1.541, 6.212, 15.036], [-0.001, 4.036, 15.542], [-0.001, 8.389, 15.542], [1.538, 4.033, 17.903], [-1.543, 4.033, 17.903], [-0.004, 1.86, 17.398], [-0.004, 6.212, 17.399]]}, "structure_relaxed_in_r2scan": {"lattice_angstrom": [[3.079, 4.354, 0.0], [-3.079, 4.354, 0.0], [-1.545, -0.098, 32.876]], "species": ["Zn", "Zn", "Ag", "Ag", "Ag", "Ag", "Zn", "Zn", "Si", "Si", "C", "C", "C", "C", "Si", "Si", "Si", "C", "Si", "C", "Si", "C", "Si", "C", "Si", "C", "Si", "C", "Si", "C", "Si", "C", "Si", "C", "Si", "C", "Si", "C", "Si", "C", "Si", "C", "Si", "C", "Si", "C", "Si", "C", "Si", "Si", "C", "C", "C", "C", "Si", "Si", "Zn", "Zn", "Ag", "Ag", "Ag", "Ag", "Zn", "Zn", "Zn", "Zn", "Ag", "Ag", "Zn", "Zn", "Ag", "Ag"], "cartesian_positions_angstrom": [[0.003, 1.878, -13.252], [0.003, 6.232, -13.252], [1.542, 4.023, -12.743], [-1.536, 4.023, -12.742], [1.54, 6.212, -10.971], [-1.538, 6.213, -10.971], [0.002, 8.615, -10.155], [0.001, 4.261, -10.155], [-1.539, 2.222, -8.433], [1.539, 2.222, -8.433], [0.0, 3.24, -8.421], [0.0, 7.593, -8.421], [1.539, 5.427, -6.936], [-1.539, 5.427, -6.936], [0.0, -0.002, -6.93], [0.0, 4.352, -6.93], [-1.538, 6.533, -5.392], [0.001, 7.618, -5.384], [-1.538, 2.18, -5.392], [0.001, 3.264, -5.384], [-3.079, 4.354, -3.848], [-1.539, 5.442, -3.848], [0.0, 4.354, -3.848], [1.539, 5.442, -3.848], [-1.539, 6.531, -2.309], [0.0, 7.619, -2.309], [-1.539, 2.177, -2.309], [0.0, 3.265, -2.309], [-3.079, 4.354, -0.77], [-1.539, 5.442, -0.77], [0.0, 4.354, -0.77], [1.539, 5.442, -0.77], [-1.539, 6.531, 0.77], [0.0, 7.619, 0.77], [-1.539, 2.177, 0.77], [0.0, 3.265, 0.77], [-3.079, 4.354, 2.309], [-1.539, 5.442, 2.309], [0.0, 4.354, 2.309], [1.539, 5.442, 2.309], [-1.539, 6.531, 3.848], [0.0, 7.619, 3.848], [-1.539, 2.177, 3.848], [0.0, 3.265, 3.848], [-3.078, 4.355, 5.393], [-1.539, 5.44, 5.384], [0.0, 4.355, 5.393], [1.539, 5.44, 5.384], [-1.539, 2.174, 6.93], [1.539, 2.174, 6.93], [0.0, 7.603, 6.938], [0.0, 3.249, 6.938], [1.539, 5.415, 8.422], [-1.539, 5.415, 8.422], [-0.0, 0.044, 8.436], [-0.0, 4.397, 8.436], [1.541, 6.431, 10.158], [-1.538, 6.431, 10.158], [0.001, 8.379, 10.977], [0.001, 4.026, 10.976], [-0.001, 1.831, 12.749], [-0.001, 6.184, 12.75], [-1.54, 4.033, 13.264], [1.539, 4.033, 13.264], [1.538, 6.248, 15.09], [-1.541, 6.248, 15.09], [-0.001, 4.072, 15.477], [-0.001, 8.425, 15.478], [1.538, 4.059, 17.801], [-1.542, 4.059, 17.801], [-0.002, 1.891, 17.415], [-0.002, 6.244, 17.415]]}}, {"contact_face": "(110)", "contact_strains_percent": [-2.0, -2.0], "area_angstrom2": 40.2, "formula": "C45Ag17Si45Zn18", "electron_barrier_eV": 0.82, "hole_barrier_eV": 1.4, "interface_energy_J_per_m2": 2.14, "k_mesh": [6, 4, 1], "largest_force_eV_per_angstrom": 0.076, "relaxation_settled": true, "thickest_mixed_layer_angstrom": 0.0, "contact_atoms": 35, "contact_atoms_over_3.6_angstrom_from_the_semiconductors": 23, "structure_from_the_learned_potential": {"lattice_angstrom": [[3.079, 4.354, 0.0], [-6.157, 4.354, 0.0], [1.852, 0.936, 37.451]], "species": ["Ag", "Zn", "Zn", "Ag", "Zn", "Ag", "Ag", "Ag", "Ag", "Zn", "Zn", "Zn", "Si", "Si", "C", "Si", "C", "C", "C", "Si", "C", "C", "Si", "Si", "Si", "Si", "Si", "C", "C", "C", "C", "C", "C", "Si", "Si", "Si", "Si", "C", "Si", "C", "Si", "C", "Si", "C", "Si", "C", "Si", "C", "Si", "C", "Si", "C", "Si", "C", "Si", "C", "Si", "C", "Si", "C", "Si", "C", "Si", "C", "Si", "C", "Si", "C", "Si", "C", "Si", "C", "Si", "C", "Si", "C", "Si", "C", "Si", "C", "Si", "C", "Si", "C", "Si", "C", "Si", "Si", "C", "C", "C", "Si", "C", "C", "Si", "Si", "C", "Si", "C", "Si", "C", "Si", "Zn", "Zn", "Zn", "Ag", "Ag", "Ag", "Ag", "Ag", "Zn", "Zn", "Zn", "Zn", "Zn", "Zn", "Ag", "Ag", "Ag", "Zn", "Zn", "Zn", "Ag", "Ag", "Ag"], "cartesian_positions_angstrom": [[-3.06, 6.419, -16.407], [-0.188, 6.166, -16.384], [0.004, 1.635, -16.23], [-1.688, 3.942, -15.96], [-4.446, 4.063, -15.707], [1.199, 3.995, -15.813], [-1.531, 6.172, -14.065], [-4.62, 6.147, -14.039], [-1.58, 1.847, -14.066], [-3.133, 8.562, -13.291], [-0.001, 4.192, -13.278], [-3.054, 4.219, -13.252], [-1.541, 6.588, -11.521], [1.54, 2.236, -11.507], [-3.08, 7.609, -11.511], [-1.541, 2.235, -11.509], [-0.0, 3.248, -11.5], [-3.08, 3.248, -11.495], [-1.541, 5.436, -10.027], [0.001, 0.003, -10.022], [-4.617, 5.434, -10.023], [-1.54, 1.078, -10.025], [-0.002, 4.357, -10.019], [-3.078, 4.356, -10.015], [-1.539, 2.179, -8.473], [-1.538, 6.534, -8.476], [1.54, 2.181, -8.473], [-3.078, 7.622, -8.472], [-3.078, 3.268, -8.468], [-0.001, 3.268, -8.469], [-1.539, 5.443, -6.934], [-1.539, 1.088, -6.932], [-4.618, 5.442, -6.933], [0.0, -0.0, -6.932], [0.0, 4.354, -6.93], [-3.078, 4.353, -6.93], [-1.539, 6.531, -5.391], [-3.079, 3.266, -5.388], [-4.618, 6.531, -5.39], [-3.079, 7.62, -5.389], [-1.539, 2.177, -5.39], [-0.0, 3.266, -5.389], [-3.079, 4.354, -3.848], [-1.539, 5.442, -3.848], [-6.157, 4.354, -3.848], [-4.618, 5.442, -3.848], [0.0, 4.354, -3.848], [-1.539, 1.088, -3.848], [-1.539, 6.531, -2.309], [-3.079, 3.265, -2.309], [-4.618, 6.531, -2.309], [-3.079, 7.619, -2.309], [-1.539, 2.177, -2.309], [0.0, 3.265, -2.309], [-3.079, 4.354, -0.77], [-1.539, 5.442, -0.77], [-6.157, 4.354, -0.77], [-4.618, 5.442, -0.77], [0.0, 4.354, -0.77], [-1.539, 1.088, -0.77], [-1.539, 6.531, 0.77], [-3.079, 3.265, 0.77], [-4.618, 6.531, 0.77], [-3.079, 7.619, 0.77], [-1.539, 2.177, 0.77], [0.0, 3.265, 0.77], [-3.079, 4.354, 2.309], [-1.539, 5.442, 2.309], [-6.157, 4.354, 2.309], [-4.618, 5.442, 2.309], [0.0, 4.354, 2.309], [-1.539, 1.088, 2.309], [-1.539, 6.531, 3.848], [-3.079, 3.265, 3.848], [-4.618, 6.531, 3.848], [-3.079, 7.619, 3.848], [-1.539, 2.177, 3.848], [0.0, 3.265, 3.848], [-3.078, 4.352, 5.389], [-1.539, 5.441, 5.39], [-6.157, 4.352, 5.392], [-4.618, 5.442, 5.391], [0.0, 4.351, 5.392], [-1.539, 1.087, 5.393], [-1.538, 6.531, 6.932], [-3.078, 3.266, 6.923], [-1.54, 2.177, 6.937], [1.54, 2.178, 6.933], [0.0, 3.266, 6.931], [-3.078, 7.62, 6.931], [-1.54, 5.433, 8.481], [-3.075, 4.352, 8.47], [-1.541, 1.076, 8.49], [-4.615, 5.43, 8.48], [-0.001, 4.349, 8.484], [-0.001, 0.001, 8.481], [-3.074, 3.24, 9.942], [-1.538, 6.589, 9.97], [0.0, 3.237, 9.972], [-1.54, 2.221, 9.994], [-3.084, 7.613, 9.98], [1.544, 2.224, 9.972], [0.05, 4.254, 11.693], [-3.079, 4.17, 11.702], [3.024, 4.333, 11.704], [-1.562, 6.168, 12.475], [-4.516, 6.136, 12.511], [-1.633, 1.898, 12.679], [0.573, 3.684, 14.292], [-2.411, 4.202, 14.359], [0.121, 0.954, 14.444], [-3.031, 7.021, 14.544], [-0.428, 6.167, 14.791], [-1.558, 2.457, 16.367], [-2.446, 5.681, 16.694], [2.526, 4.162, 16.561], [-4.066, 3.606, 16.751], [1.074, 1.939, 16.8], [-0.049, 4.584, 16.896], [-0.472, 6.259, 18.847], [-4.603, 5.062, 19.295], [0.462, 3.35, 19.203], [-3.022, 7.19, 18.853], [-1.05, 1.174, 18.865], [-2.118, 4.188, 18.972]]}, "structure_relaxed_in_r2scan": {"lattice_angstrom": [[3.079, 4.354, 0.0], [-6.157, 4.354, 0.0], [2.009, 1.089, 37.455]], "species": ["Ag", "Zn", "Zn", "Ag", "Zn", "Ag", "Ag", "Ag", "Ag", "Zn", "Zn", "Zn", "Si", "Si", "C", "Si", "C", "C", "C", "Si", "C", "C", "Si", "Si", "Si", "Si", "Si", "C", "C", "C", "C", "C", "C", "Si", "Si", "Si", "Si", "C", "Si", "C", "Si", "C", "Si", "C", "Si", "C", "Si", "C", "Si", "C", "Si", "C", "Si", "C", "Si", "C", "Si", "C", "Si", "C", "Si", "C", "Si", "C", "Si", "C", "Si", "C", "Si", "C", "Si", "C", "Si", "C", "Si", "C", "Si", "C", "Si", "C", "Si", "C", "Si", "C", "Si", "C", "Si", "Si", "C", "C", "C", "Si", "C", "C", "Si", "Si", "C", "Si", "C", "Si", "C", "Si", "Zn", "Zn", "Zn", "Ag", "Ag", "Ag", "Ag", "Ag", "Zn", "Zn", "Zn", "Zn", "Zn", "Zn", "Ag", "Ag", "Ag", "Zn", "Zn", "Zn", "Ag", "Ag", "Ag"], "cartesian_positions_angstrom": [[-3.017, 6.516, -16.414], [-0.162, 6.189, -16.389], [-0.002, 1.634, -16.239], [-1.646, 3.963, -15.93], [-4.355, 4.12, -15.706], [1.184, 4.007, -15.794], [-1.497, 6.237, -14.074], [-4.61, 6.187, -14.05], [-1.558, 1.89, -14.07], [-3.123, 8.652, -13.214], [0.019, 4.284, -13.218], [-3.035, 4.322, -13.178], [-1.541, 6.578, -11.524], [1.541, 2.221, -11.514], [-3.08, 7.599, -11.502], [-1.544, 2.219, -11.515], [-0.002, 3.237, -11.503], [-3.079, 3.242, -11.489], [-1.541, 5.428, -10.024], [-0.001, -0.002, -10.007], [-4.619, 5.428, -10.018], [-1.541, 1.071, -10.018], [-0.002, 4.35, -10.01], [-3.08, 4.35, -10.002], [-1.542, 2.176, -8.473], [-1.54, 6.53, -8.475], [1.538, 2.178, -8.474], [-3.079, 7.615, -8.464], [-3.08, 3.262, -8.459], [-0.003, 3.262, -8.465], [-1.541, 5.438, -6.933], [-1.54, 1.085, -6.932], [-4.619, 5.44, -6.933], [-0.001, -0.004, -6.928], [-0.001, 4.351, -6.928], [-3.08, 4.351, -6.926], [-1.54, 6.529, -5.391], [-3.079, 3.264, -5.386], [-4.618, 6.53, -5.39], [-3.079, 7.618, -5.388], [-1.54, 2.176, -5.39], [-0.001, 3.264, -5.388], [-3.079, 4.354, -3.848], [-1.539, 5.442, -3.848], [-6.157, 4.354, -3.848], [-4.618, 5.442, -3.848], [0.0, 4.354, -3.848], [-1.539, 1.088, -3.848], [-1.539, 6.531, -2.309], [-3.079, 3.265, -2.309], [-4.618, 6.531, -2.309], [-3.079, 7.619, -2.309], [-1.539, 2.177, -2.309], [0.0, 3.265, -2.309], [-3.079, 4.354, -0.77], [-1.539, 5.442, -0.77], [-6.157, 4.354, -0.77], [-4.618, 5.442, -0.77], [0.0, 4.354, -0.77], [-1.539, 1.088, -0.77], [-1.539, 6.531, 0.77], [-3.079, 3.265, 0.77], [-4.618, 6.531, 0.77], [-3.079, 7.619, 0.77], [-1.539, 2.177, 0.77], [0.0, 3.265, 0.77], [-3.079, 4.354, 2.309], [-1.539, 5.442, 2.309], [-6.157, 4.354, 2.309], [-4.618, 5.442, 2.309], [0.0, 4.354, 2.309], [-1.539, 1.088, 2.309], [-1.539, 6.531, 3.848], [-3.079, 3.265, 3.848], [-4.618, 6.531, 3.848], [-3.079, 7.619, 3.848], [-1.539, 2.177, 3.848], [0.0, 3.265, 3.848], [-3.077, 4.351, 5.386], [-1.539, 5.439, 5.39], [-6.156, 4.351, 5.39], [-4.617, 5.44, 5.391], [0.0, 4.35, 5.39], [-1.538, 1.084, 5.392], [-1.536, 6.528, 6.933], [-3.077, 3.26, 6.917], [-1.539, 2.174, 6.934], [1.541, 2.175, 6.933], [0.001, 3.26, 6.928], [-3.076, 7.613, 6.927], [-1.538, 5.428, 8.479], [-3.07, 4.344, 8.459], [-1.536, 1.068, 8.48], [-4.611, 5.422, 8.476], [0.0, 4.344, 8.476], [0.002, -0.006, 8.471], [-3.068, 3.23, 9.94], [-1.533, 6.574, 9.986], [0.004, 3.23, 9.981], [-1.536, 2.209, 9.991], [-3.078, 7.608, 9.988], [1.547, 2.218, 9.967], [0.051, 4.37, 11.63], [-3.068, 4.298, 11.608], [2.98, 4.483, 11.605], [-1.563, 6.232, 12.504], [-4.514, 6.201, 12.518], [-1.684, 1.974, 12.729], [0.384, 3.64, 14.27], [-2.615, 4.259, 14.306], [0.104, 0.887, 14.38], [-3.103, 7.032, 14.583], [-0.486, 6.176, 14.802], [-1.53, 2.549, 16.253], [-2.482, 5.636, 16.67], [2.559, 4.194, 16.576], [-4.075, 3.543, 16.826], [1.08, 1.98, 16.727], [-0.014, 4.666, 16.894], [-0.501, 6.106, 19.009], [-4.586, 5.206, 19.228], [0.542, 3.433, 19.176], [-2.925, 7.256, 18.865], [-1.009, 1.273, 18.819], [-2.18, 4.084, 18.896]]}}], "run_times": ["structure search with the learned potential PET-MAD, 2 runs (72 to 125 atoms): 339 to 428 s each on 16 vCPUs (AMD EPYC).", "r²SCAN relaxation in our DFT code, 2 runs (72 to 125 atoms): 130 to 139 s each on 16 vCPUs (Intel Xeon).", "r²SCAN single point in our DFT code (72 atoms): 164 s on 16 vCPUs (Intel Xeon).", "r²SCAN single point in our DFT code (125 atoms): 103 s on 16 vCPUs (Intel Xeon)."]}